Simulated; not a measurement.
{"property": "adsorption energy", "adsorbate": "benzotriazole", "adsorbate_name": "benzotriazole", "adsorbate_formula": "C6H5N3", "surface": "a free monolayer of MoS₂", "series": ["Adsorption of aromatic rings on a free monolayer of MoS₂, changing the ring"], "definition": "The energy of the slab with one adsorbate, less those of the relaxed clean slab and the free adsorbate, so that a negative one means binding. It has no zero-point, thermal or spin–orbit term.", "method": "Plane-wave PAW DFT, with a dipole correction and Gaussian smearing of 0.01 eV, extrapolated to none. r²SCAN+rVV10 relaxed the slabs at a cutoff of 570 eV with a shifted 2×2 mesh. rev-vdW-DF2, RPBE-D3, HSE06-D3 and ωB97M-V are self-consistent single points on those structures, at 510 eV (570 for ωB97M-V). D3 is the dftd3 library's, with zero damping for RPBE and Becke–Johnson damping for HSE06. The free adsorbate is in a box, at Γ, relaxed from a conformer that the learned potential OrbMol chose. The DFT code's cutoffs are the middle of a smooth edge, and its single points have its search for lower electronic states. The slab's runs have no spin, and that with the adsorbate was tested for a magnetic state.", "slab": "The sheet has the bulk crystal's lattice, and one atom is held so that it can't drift. Its cell has 32 S and 16 Mo, and one adsorbate on one side, which is 0.72 per nm².", "search": "The learned potential PET-MAD with D3 and another learned potential proposed poses from 240 starts and 48 further moves. DFT took a few steps in 10 trials, and went on to relax 4. The search was for the whole molecule, and didn't look for its reactions, whose products may lie much lower. Starts were put in contact, so a barrier may lie between the gas and a structure here.", "known_errors": "Against 9 measured energies of hydrocarbons, N₂ and CO on graphite or graphene, r²SCAN+rVV10 passed our check. It missed them by 0.01 eV on average (3% of their mean), and changes between like cases by 0.02 eV (7%). The other methods' errors in the energies were 6% in rev-vdW-DF2 and 6% in RPBE-D3. No other layered crystal was checked, so this case counts as unchecked. In 76 adsorptions of molecules on silicon and, less often, its oxide and nitride, mostly weak ones, the mean differences from our values corrected to CCSD(T) were 8% (0.05 eV) for r²SCAN+rVV10, 10% for rev-vdW-DF2, 12% for ωB97M-V, 15% for RPBE-D3 and 17% for HSE06-D3. In 70 random cases, two searches that were at least as thorough as this one differed by over 0.05 eV in five (by up to 1.2 eV, or about 50%), and in a sixth only one of them found a minimum with the molecule whole. So a lower structure is missed in a few per cent or more. In 25 cases, 1.3 to 2 times the area moved the energy by 0.02 eV on average (1%), and 0.19 at most. In 27 cases on nine crystalline faces, a slab half as thick again moved it by 0.01 eV on average (1%) and 0.08 at most, but on rutile TiO₂(110) the thickness moved it by up to 0.3 eV (12%).", "adsorption_energy_eV": {"r²SCAN+rVV10": -0.63, "rev-vdW-DF2": -0.6, "RPBE-D3": -0.65, "HSE06-D3": -0.85, "ωB97M-V": -0.78}, "agreement": "The 5 functionals agree on the sign. They span 0.25 eV, or 40% of r²SCAN+rVV10's value.", "log10_of_the_desorption_rate_per_s": {"about": "Only an estimate, which takes the binding energy for the barrier. Its prefactor of 1e16 per second is assumed, and could be off by two or three powers of ten. Each 0.1 eV of error in the energy is about another, and r²SCAN+rVV10 mostly binds too strongly, so the true rate is probably higher, and may lie outside the range. A reaction may come first.", "150 °C": {"r²SCAN+rVV10": 8, "range_over_the_functionals": [6, 9]}, "300 °C": {"r²SCAN+rVV10": 10, "range_over_the_functionals": [9, 11]}}, "in_r²SCAN+rVV10": {"geometry": {"about": "A bond here is a distance within 0.4 Å of the sum of two covalent radii, or 0.3 Å with H.", "binding": "No atom of it is within bonding distance of the surface, and it has no ordinary hydrogen bond.", "pair_that_comes_nearest_to_a_bond_ang": {"adsorbate N to surface S": 3.27}, "height_of_its_lowest_C_over_the_outermost_S_ang": 3.14, "largest_move_in_the_slab_but_for_H_ang": {"S": 0.02}, "shortest_distance_to_its_periodic_images_ang": 7.38}, "parts_of_the_energy_eV": {"straining_the_slab": 0.0, "straining_the_adsorbate": 0.0, "joining_the_two_in_those_shapes": -0.63}, "rVV10's_term_within_the_whole_eV": -0.44, "bader_charges_e": {"net_on_the_adsorbate's_atoms": 0.02}, "dipole_of_the_free_adsorbate_debye": 4.06, "shift_of_the_vacuum_level_on_adsorption_eV": -0.09, "structure": {"about": "In Å, from the slab's nearest atom, with z along the outward normal.", "cell_ang": [[12.693, 0.0, 0.0], [-6.346, 10.992, 0.0], [0.0, 0.0, 24.0]], "adsorbate": ["C 2.67 -3.33 3.18", "C 1.46 -4.05 3.15", "C 0.23 -3.42 3.15", "C 0.26 -2.02 3.18", "N -0.69 -1.05 3.22", "N -0.12 0.18 3.27", "N 1.16 0.05 3.26", "C 1.46 -1.29 3.21", "C 2.69 -1.95 3.21", "H 3.61 -3.88 3.17", "H 1.50 -5.13 3.12", "H -0.69 -3.98 3.12", "H -1.69 -1.13 3.19", "H 3.62 -1.39 3.23"], "nearest_atoms_of_the_slab": ["S 0.00 0.00 0.00", "S 1.58 -2.73 0.00", "S -1.59 -2.74 0.01", "S 0.00 -5.49 0.01", "S 3.17 0.00 0.01", "S 3.17 -5.49 0.02", "S 4.75 -2.74 0.01", "S -3.17 0.00 0.02", "S 1.58 2.75 0.02", "S -3.18 -5.49 0.02"]}}, "orbital_levels_from_the_vacuum_eV": {"about": "A thin slab's edges differ from a thick crystal's, and may be those of either face. An empty level within 1.2 eV of the vacuum is left out.", "r²SCAN+rVV10": {"clean_slab_over_the_whole_zone": {"highest_filled": -6.16, "lowest_empty": -4.4}, "free_adsorbate": {"highest_filled": -6.32, "lowest_empty": -2.14}, "clean_slab_on_the_mesh": {"highest_filled": -6.19, "lowest_empty": -4.34}, "with_the_adsorbate_on_the_mesh": {"highest_filled": -6.09, "lowest_empty": -4.25, "shares_of_those_on_the_adsorbate": [0.02, 0.0]}}, "HSE06": {"clean_slab_over_the_whole_zone": {"highest_filled": -6.38, "lowest_empty": -4.23}, "free_adsorbate": {"highest_filled": -6.76, "lowest_empty": -1.8}, "clean_slab_on_the_mesh": {"highest_filled": -6.44, "lowest_empty": -4.16}, "with_the_adsorbate_on_the_mesh": {"highest_filled": -6.37, "lowest_empty": -4.09, "shares_of_those_on_the_adsorbate": [0.01, 0.0]}}}, "runs_below": "They are those on the slab with its adsorbate, and any that ran out of memory. The references' had like inputs, and are left out with their warnings. The first steps were stopped after six on purpose, which the DFT code can call a failure.", "run_times": ["relaxations with a learned potential, and not DFT (62 atoms): 24 s on one shared H100.", "search for poses with the learned potential PET-MAD-S 1.6.0 and D3 (62 atoms): 853 s on 16 vCPUs (AMD EPYC).", "r²SCAN+rVV10 first steps from several poses in the DFT code, 3 runs (62 atoms): 783 to 1,096 s each on 8 vCPUs (Intel Xeon).", "r²SCAN+rVV10 relaxation, 4 runs (62 atoms): 106 to 677 s each on 8 vCPUs (AMD EPYC, Intel Xeon).", "r²SCAN+rVV10 single point (62 atoms): 576 s on 8 vCPUs (AMD EPYC).", "rev-vdW-DF2 and RPBE single points (62 atoms): 171 s on 8 vCPUs (Intel Xeon).", "HSE06 single point (62 atoms): 911 s on 8 vCPUs (Intel Xeon).", "run in the DFT code that needed more memory: 815 s on 8 vCPUs (AMD EPYC).", "ωB97M-V single point (62 atoms): 1,791 s on 16 vCPUs (AMD EPYC)."]}